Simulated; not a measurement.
{"formula": "MgGa5Al", "space_group": "P4/mmm", "property": "plasma frequency and Fermi velocity", "method": {"name": "r²SCAN", "program": "The DFT code and BoltzTraP2 26.3.1", "known_error": "In our tests on 28 metals, its plasma frequencies missed the measured ones by 13% in the median and were mostly too high, most of all in the magnets Fe and FeSn, at 1.7 and 2.6 times the measured."}, "notes": ["BoltzTraP2 interpolated the bands from 999 irreducible k-points. The sums over the Fermi surface are at 300 K, without spin–orbit coupling. The plasma frequency is Drude's, unscreened. All electrons are taken to have one mean free path λ, which isn't calculated. Correlations that make electrons heavier are left out."], "structure": {"cell": {"a": 4.038, "c": 7.875}, "sites": [["Mg", "1a", 0, 0, 0], ["Ga", "1c", 0.5, 0.5, 0], ["Ga", "4i", 0, 0.5, 0.2726], ["Al", "1b", 0, 0, 0.5]], "relaxed_in": "r²SCAN", "starting_structure": "a calculated one from the Alexandria database"}, "values": {"plasma_frequency_eV": 8.54, "rms_fermi_velocity_1e5_m_per_s": 12.3, "resistivity_times_mean_free_path_1e-16_ohm_m2": 8.66, "lowest_plasma_frequency_eV": 8.29, "highest_plasma_frequency_eV": 8.66, "resistivity_times_mean_free_path_along_best_axis_1e-16_ohm_m2": 8.41, "resistivity_times_mean_free_path_along_worst_axis_1e-16_ohm_m2": 9.19}, "ground_state": {"method": "r²SCAN", "program": "dft", "energy_above_hull_meV_per_atom": 100, "magnetic_order": "none"}, "notes_on_the_results": {"notes": ["The plasma frequency is 8.66 eV in the ab plane and 8.29 along c, with a root mean square of 8.54. On their own k-mesh, these sums have 0.34 states per eV and atom at the Fermi level.", "The resistivity times λ is 8.41 × 10⁻¹⁶ Ω m² in the ab plane and 9.19 along c, with a harmonic mean of 8.66."]}, "run_times": {"this_property": ["r²SCAN single point with band energies, 2 runs (7 atoms, 384 k-points): 10 s (bands at 65 k-points) and 13 s (bands at 160 k-points) on 4 vCPUs (Intel Xeon).", "r²SCAN single point with band energies, 5 runs (7 atoms, 384 k-points): from 6 s to 17 s (both of those: bands at 320 k-points) on 16 vCPUs (Intel Xeon), summing to 52 s.", "BoltzTraP2, band interpolation and Boltzmann transport, 4 runs (7 atoms, 8 bands): from 11 s (65 irreducible k-points) to 18 s (999 irreducible k-points) on 4 vCPUs (AMD EPYC), summing to 53 s.", "Together these used 19 vCPU-minutes."]}}